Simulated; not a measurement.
{"formula": "Cs2PdH4", "space_group": "P4_2/mnm", "property": "large polarons", "method": {"name": "r²SCAN+rVV10, by Fröhlich's model and Feynman's solution of it, from the band masses, the Born charges and the vibrations at Γ, with the response to a field in r²SCAN", "program": "dft", "known_error": "In our tests on six simple semiconductors and halides, the electrons' coupling lay within 20% of the value that follows from measurements in five (listed by Devreese, arXiv:cond-mat/0004497) and was half of it in CuCl (whose measured phonon we took from memory), and holes, edges of d or f bands and compounds of Pb, Bi or Po weren't tested."}, "notes": ["Masses are in electron masses, at the polar phonons' energy from each band edge, and α is the Fröhlich coupling. The model leaves out short-range forces, which can trap a carrier whatever its α.", "The remaining notes are on the crystal's structure and ground state.", "The gap in r²SCAN+rVV10 is typically 20 to 30% too narrow, by our tests."], "structure": {"cell": {"a": 6.139, "c": 8.751}, "sites": [["Cs", "4d", 0, 0.5, 0.25], ["Pd", "2a", 0, 0, 0], ["H", "4e", 0, 0, 0.1883], ["H", "4f", 0.19, 0.19, 0]], "relaxed_in": "r²SCAN+rVV10", "starting_structure": "a calculated one from the Materials Project"}, "values": {"electron_frohlich_coupling": 5.59, "electron_polaron_binding_meV": null, "electron_polaron_mass_m_e": null, "hole_frohlich_coupling": null, "hole_polaron_binding_meV": null, "hole_polaron_mass_m_e": null, "mean_longitudinal_polar_phonon_meV": 21}, "ground_state": {"method": "r²SCAN+rVV10", "program": "dft", "energy_above_hull_meV_per_atom": 0, "magnetic_order": "none"}, "notes_on_the_results": {"notes": ["ε∞ is 2.86 and ε₀ is 5.58, and 1/ε∞ − 1/ε₀, as a mean over directions, is 0.171. The longitudinal polar modes that screen most lie between 14 and 189 meV. One mean stands for them only roughly.", "Electrons, at Γ: the conductivity mass is 1.2, and α uses ⟨√m⟩² = 1.4. Summed over the polar modes, α is 5.59, and with a mean phonon of 21 meV the length √(ħ/2mω) is 11.4 Å. The polaron is bound by 130 meV, and its mass is 14. With the band's anisotropy, the coupling is taken to add to the polaron's mass as α = 6.76 would in a round band. By direction and band, the masses run from about 0.58 to 2.6 or more, so one mass stands for them only roughly. The polaron's binding and mass count as no value, since so strongly coupled a carrier may well trap itself and hop, which a large polaron's model doesn't describe.", "Holes, at Γ: the conductivity mass is 8.0, and α uses ⟨√m⟩² = 10. Summed over the polar modes, α is 15.25, and with a mean phonon of 21 meV the length √(ħ/2mω) is 4.2 Å. The polaron is bound by 580 meV, and its mass is 27000. With the band's anisotropy, the coupling is taken to add to the polaron's mass as α = 20.80 would in a round band. By direction and band, the masses run from about 3.2 to 24 or more, so one mass stands for them only roughly. The polaron's binding and mass are unsure, since so strongly coupled a carrier may well trap itself and hop, which a large polaron's model doesn't describe. None of these numbers for the holes counts as a value, since in r²SCAN+rVV10 another valley, or a flat stretch of the band, lies within 0.05 eV of their edge, and the model leaves that out."]}, "run_times": {"this_property": ["r²SCAN+rVV10 finite-difference Γ-point phonons with their ground state (14 atoms, 36 k-points): 7.2 min on 16 vCPUs (Intel Xeon).", "r²SCAN DFPT permittivity and Born charges with their ground state (14 atoms, 36 k-points): 28 s on 16 vCPUs (Intel Xeon).", "r²SCAN+rVV10 single point with band energies (14 atoms, 36 k-points, bands at 49 k-points): 6 s on 16 vCPUs (AMD EPYC).", "r²SCAN+rVV10 single point with band energies, 6 runs (14 atoms, 36 k-points): from 12 s (bands at 7 k-points) to 14 s (bands at 3 k-points) on 4 vCPUs (AMD EPYC), summing to 76 s.", "Together these used 2.2 vCPU-hours."]}}